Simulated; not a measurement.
{"formula": "LiInI4", "space_group": "P2_1/c", "property": "Bader charges", "method": {"name": "r²SCAN+rVV10, with Bader's analysis of the density", "program": "our DFT code", "known_error": "In our tests on over 100 crystals, our DFT code's and VASP's mean charges of an element differed by 0.01 e in the median, and by about 0.3 e at most, in perchlorates, where our DFT code's match a calculation with all the electrons."}, "notes": ["Sites are numbered by element in the order of the structure's list, and are given only where an element's atoms differ by 0.05 e or more.", "A Bader charge is not an oxidation state: in a salt it's usually smaller, and in an alloy it also counts how the atoms share the space.", "Our own script averages the atoms' charges, and gives any maximum of the density on a bond between two like atoms of a non-metal or metalloid to those atoms.", "The values leave out spin–orbit coupling.", "The remaining notes are on the crystal's structure and ground state.", "The gap of a halide in r²SCAN+rVV10 is typically 25 to 35% too narrow, by our tests.", "With spin–orbit coupling a gap in r²SCAN+rVV10 is usually too narrow, so it needn't be nearer the real one than the gap without."], "caution": "The crystal's structure or ground state is in some doubt; see the notes after the results.", "structure": {"cell": {"a": 8.254, "b": 7.372, "c": 14.922, "beta": 92.67}, "sites": [["Li", "4e", 0.141, 0.0133, 0.3759], ["In", "4e", 0.3055, 0.1728, 0.6003], ["I", "4e", 0.0557, 0.1708, 0.1898], ["I", "4e", 0.1797, 0.6675, 0.0612], ["I", "4e", 0.3191, 0.169, 0.9359], ["I", "4e", 0.4134, 0.68, 0.7985]], "relaxed_in": "r²SCAN+rVV10", "starting_structure": "a measured one from the Crystallography Open Database"}, "values": {"mean_charges_e": {"Li": 0.91, "In": 1.15, "I": -0.51}, "charges_of_unlike_sites_e": {"I1": -0.54, "I2": -0.55, "I3": -0.49, "I4": -0.47}, "mean_basin_volumes_Å3": {"Li": 4.3, "In": 21.5, "I": 50.1}}, "ground_state": {"method": "r²SCAN+rVV10", "program": "our DFT code", "energy_above_hull_meV_per_atom": 0, "magnetic_order": "none"}, "notes_on_the_results": {"notes": ["The remaining notes are on the crystal's structure and ground state.", "Its volume ends 6% smaller than in the measured structure from which it began, which is beyond the usual error.", "The ground state's band edges weren't searched for again with spin–orbit coupling, so its gap with that may be too wide."]}, "run_times": {"this_property": ["Our DFT code, r²SCAN+rVV10 single point with Bader charges (24 atoms, 48 k-points): 37 s on 16 vCPUs (AMD EPYC)."]}}